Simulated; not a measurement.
{"formula": "Rh5Zn4Ge", "space_group": "P4/mmm", "property": "electric field gradients and quadrupole couplings", "method": {"name": "r²SCAN", "program": "dft", "known_error": "In our tests on 74 crystals, 83 quadrupole couplings of various elements lay typically 10% from the measured ones, and within 25% four times in five, though small ones can be far off."}, "notes": ["The gradients are for atoms at rest. Vzz is the tensor's principal value of largest size. A coupling is the size of eQVzz/h, for the isotope's tabulated quadrupole moment Q (Stone, IAEA, INDC(NDS)-0833, 2021). A site's number counts its element's sites in the structure's order."], "caution": "Some of these results are doubtful; see the notes after them.", "structure": {"cell": {"a": 2.996, "c": 14.916}, "sites": [["Rh", "1a", 0, 0, 0], ["Rh", "2g", 0, 0, 0.199], ["Rh", "2g", 0, 0, 0.4042], ["Zn", "2h", 0.5, 0.5, 0.0991], ["Zn", "2h", 0.5, 0.5, 0.2947], ["Ge", "1d", 0.5, 0.5, 0.5]], "relaxed_in": "r²SCAN", "starting_structure": "a calculated one from the Alexandria database"}, "values": {"sites": {"Rh1": {"Vzz_1e21_V_per_m2": null}, "Rh2": {"Vzz_1e21_V_per_m2": 1.48, "asymmetry": 0.0}, "Rh3": {"Vzz_1e21_V_per_m2": -2.62, "asymmetry": 0.0}, "Zn1": {"Vzz_1e21_V_per_m2": -0.08, "asymmetry": 0.0, "Vzz_axis": "along c", "isotope": "67Zn", "quadrupole_coupling_size_MHz": 0.23, "highest_NQR_line_MHz": 0.069}, "Zn2": {"Vzz_1e21_V_per_m2": 1.07, "asymmetry": 0.0, "Vzz_axis": "along c", "isotope": "67Zn", "quadrupole_coupling_size_MHz": 3.16, "highest_NQR_line_MHz": 0.948}, "Ge": {"Vzz_1e21_V_per_m2": -2.63, "asymmetry": 0.0, "isotope": "73Ge", "quadrupole_coupling_size_MHz": 12.5, "highest_NQR_line_MHz": 2.08}}}, "ground_state": {"method": "r²SCAN", "program": "dft", "energy_above_hull_meV_per_atom": 60, "magnetic_order": "none"}, "notes_on_the_results": {"notes": ["In 10²¹ V/m², Vzz comes out as +0.35 (asymmetry 0.00) at Rh1. That isn't given as a value, since it changes much with the k-points.", "At Zn1, a coarser mesh of k-points changes the gradient by 41%.", "At Rh2, Rh3 and Ge, a coarser mesh of k-points may change the gradient by up to a quarter, or by 0.04 × 10²¹ V/m² where it is small."]}, "run_times": {"this_property": ["r²SCAN single point with electric field gradients (10 atoms, 2,888 k-points): 19 s on 16 vCPUs (AMD EPYC).", "r²SCAN single point with electric field gradients (10 atoms, 1,350 k-points): 41 s on 4 vCPUs (AMD EPYC).", "Together these used 7.8 vCPU-minutes."]}}